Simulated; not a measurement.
{"layers_of": "OH", "formula": "HO", "series": "Only the coverage changes.", "face": "δ-Ni₂Si(100)", "about": "Part of a network of reactions for the thermal atomic layer deposition of Ni2Si on itself. The slab was cut from the crystal at rev-vdW-DF2's lattice (a = 5.016, b = 3.715, c = 7.040 Å), and is 6.9 Å thick, with its lowest 44% of atoms held and Ni outermost. In rev-vdW-DF2 it had the lowest surface energy, by only 1 to 3%, of 57 endings of 9 low-index faces that aren't polar, each in its smallest cell, at chemical potentials midway between those of the film's equilibria with its two neighbouring solids. In rev-vdW-DF2's tests of this slab with Cl, CO and an adatom, a finer k-mesh than the energies' moved an energy of adsorption by up to 0.007 eV (0.5%), a wider cell (where the site was the same) by 0.009 eV (0.7%), and more held layers by 0.07 eV (5.0%), where the percentages are of those energies' mean size. The film is taken to be this form of the crystal, though it may grow in another, or be amorphous.", "method": "Plane-wave PAW DFT in our DFT code. rev-vdW-DF2 made the structures and vibrations, from starts that learned potentials proposed, and r²SCAN+rVV10, optB88-vdW and RPBE are single points on those structures. optB88-vdW is close kin to rev-vdW-DF2, so their agreement shows little. RPBE has no dispersion, so it binds large fragments too weakly, to the slab and to each other. A star marks what is adsorbed. Energies are electronic, with no zero-point energy unless they say so. PET-MAD ran with D3 dispersion. The slab is Ni48Si24, with its lowest 32 atoms held, in a cell of 1.05 nm² by 22.5 Å, with a dipole correction. Its k-mesh is 2×2 shifted for structures and 3×3 for energies, which are extrapolated from a Gaussian smearing of 0.2 eV. Each energy had a search for lower electronic states. rev-vdW-DF2's also tested for a magnet, and the other methods have spin only where it found one. Each layer is the lowest that was found with every copy whole and touching the slab, and with no atom of the slab over about 1.8 Å from its site. It has to repeat with the cell, so an order that doesn't fit is missed. Copies may not come within bonding distance, of about 1.25 single bonds, except by metal, Si or B atoms, or as bare P. Nothing here tests a layer against breaking up, or against a compound of the film.", "known_errors": ["Against 9 binding energies of H, O and small molecules on Ru, Rh and Ir, derived from measurements, the mean absolute error was 0.33 eV (29% of the mean size) in rev-vdW-DF2, 0.49 (43%) in r²SCAN+rVV10, 0.33 (29%) in optB88-vdW and 0.29 (25%) in RPBE. In rev-vdW-DF2, all of them were too strong. RPBE's error is mostly that of NH₃ and two alkanes, which it binds too weakly or not at all. In rev-vdW-DF2, 7 differences between them of over 0.2 eV (0.61 on average) were 25% off, and 100% had the right sign. So rev-vdW-DF2 missed our pass mark (0.2 eV and 25%, with differences under 50% off and 85% right in sign). Trends between faces are barely tested. No measured case had a halogen, a precursor or a large ligand, or was on Mo or a compound.", "Against the 7 densest layers seen in vacuum on Ru and Rh, the mean absolute error was 0.10 of a layer (17% of the mean size) in rev-vdW-DF2, 0.14 (23%) in r²SCAN+rVV10, 0.10 (17%) in optB88-vdW and 0.08 (14%) in RPBE. Ours end where one more molecule binds by under 30 kT, partly at assumed temperatures, and Cl's and Br's were 56% and 31% too dense in rev-vdW-DF2, though slow sticking may limit the measured ones. Against 2 measured falls of binding with coverage on Ru, the mean absolute error was 0.18 eV (41% of the mean size) in rev-vdW-DF2, 0.15 (34%) in r²SCAN+rVV10, 0.18 (40%) in optB88-vdW and 0.07 (16%) in RPBE. So rev-vdW-DF2 met our pass mark (20% in the layers, and 0.2 eV and 50% in the falls). No measured case was of a large ligand, or on Mo or a compound.", "For 42 random fragments and faces, a search twice as long from another seed differed by 0.010 eV a copy on average over 216 counts (4% of their mean change with coverage), and 0.24 at worst, where no atom of the slab had moved by over 0.8 Å. Where one had, it was 0.037 eV a copy on average over 69 counts (11% of their mean change with coverage), and 0.23 at worst.", "In 54 random cases with no spin in the narrower cells, VASP's r²SCAN+rVV10 gave the changes in a copy's mean energy with coverage within 0.011 eV of this program's on average (2.4% of their mean size), and 0.05 eV at worst."], "search": "At each count the learned potential PET-MAD began 80 to 96 relaxations, of ordered and random arrangements and of changes to the lowest. Another learned potential also ranked the lowest, with short anneals. DFT relaxed up to 4 of each count, and a lower one may exist.", "reaction": "H2O(g) → OH* + 0.5 H2(g)", "how_to_read": "A further copy's energy is the mean for those added since the row before. Structures have z from the clean slab's highest atom. Distances between copies leave out H. Only the last listed copy vibrates, with everything else still, and it needn't be a typical one.", "clean_face_in_rev-vdW-DF2": {"sides_Å": [[10.24, 0.0], [-0.55, 10.22]], "repeats_of_its_smallest_cell": 4, "work_function_eV": 4.95, "highest_atoms_Å": "Ni 7.19 0.84 -2.36; Ni 4.50 3.40 -2.36; Ni 9.34 8.51 -2.36; Ni 1.80 5.95 -2.36; Ni 5.19 6.83 -1.86; Ni 2.49 9.38 -1.86; Ni 7.89 4.27 -1.86; Ni 0.35 1.72 -1.85; Ni 6.86 8.59 -1.33; Ni 4.71 0.92 -1.33; Ni 9.55 6.03 -1.33; Ni 2.01 3.48 -1.33; Si 8.38 10.20 -0.63; Si 6.24 2.53 -0.63; Si 0.85 7.64 -0.63; Si 3.54 5.09 -0.63; Si 4.67 8.98 -0.65; Si 2.52 1.31 -0.65; Si 7.36 6.42 -0.64; Si -0.17 3.87 -0.65; Ni 3.08 7.30 -0.69; Ni 0.39 9.86 -0.69; Ni 5.78 4.75 -0.69; Ni 8.47 2.20 -0.69; Ni 6.74 0.36 0.00; Ni 4.04 2.91 0.00; Ni 8.88 8.02 0.00; Ni 1.34 5.47 0.00"}, "layers": [{"copies": 1, "per_nm²": 1.0, "each_further_copy_eV": {"rev-vdW-DF2": -0.66, "r²SCAN+rVV10": -0.8, "optB88-vdW": -0.7, "RPBE": -0.26, "range": "0.54 eV, 89% of their mean size (0.14 eV without RPBE)", "signs": "agree"}, "in_rev-vdW-DF2": {"copies_by_their_bonds": {"O to 1 Ni and 1 Si": 1}, "bonds_to_the_slab_Å": {"O–Ni": "2.06", "O–Si": "1.76"}, "mean_bader_charge_e": -0.74, "work_function_eV": 4.76, "largest_move_of_a_slab_atom_Å": 0.1, "the_last_copy's_wavenumbers_cm-1": "147 244 486 565 814 3605", "structure_Å": "O 0.16 4.20 1.04; H 0.64 3.48 1.50"}}, {"copies": 4, "per_nm²": 3.8, "each_further_copy_eV": {"rev-vdW-DF2": -0.72, "r²SCAN+rVV10": -0.85, "optB88-vdW": -0.76, "RPBE": -0.31, "range": "0.54 eV, 82% of their mean size (0.13 eV without RPBE)", "signs": "agree"}, "mean_of_all_copies_eV": {"rev-vdW-DF2": -0.71, "r²SCAN+rVV10": -0.83, "optB88-vdW": -0.74, "RPBE": -0.3}, "in_rev-vdW-DF2": {"copies_by_their_bonds": {"O to 1 Ni and 1 Si": 4}, "bonds_to_the_slab_Å": {"O–Ni": "2.06", "O–Si": "1.78"}, "to_the_nearest_other_copy_Å": "3.71", "mean_bader_charge_e": -0.74, "work_function_eV": 4.33, "largest_move_of_a_slab_atom_Å": 0.07, "the_last_copy's_wavenumbers_cm-1": "134 239 478 606 825 3585", "structure_Å": "O 2.84 1.63 1.05; H 2.11 2.09 1.51; O 10.38 4.19 1.05; H 9.65 4.64 1.51; O 4.99 9.30 1.05; H 4.25 9.76 1.51; O 7.69 6.74 1.05; H 6.95 7.20 1.51"}}, {"copies": 6, "per_nm²": 5.7, "each_further_copy_eV": {"rev-vdW-DF2": -0.37, "r²SCAN+rVV10": -0.42, "optB88-vdW": -0.5, "RPBE": -0.02, "range": "0.48 eV, 147% of their mean size (0.13 eV without RPBE)", "signs": "too near zero to tell"}, "mean_of_all_copies_eV": {"rev-vdW-DF2": -0.59, "r²SCAN+rVV10": -0.7, "optB88-vdW": -0.66, "RPBE": -0.21}, "in_rev-vdW-DF2": {"copies_by_their_bonds": {"O to 1 Ni and 1 Si": 6}, "bonds_to_the_slab_Å": {"O–Ni": "2.09 to 2.14", "O–Si": "1.76 to 1.79"}, "to_the_nearest_other_copy_Å": "3.12 to 3.22", "mean_bader_charge_e": -0.74, "work_function_eV": 4.15, "largest_move_of_a_slab_atom_Å": 0.54, "the_last_copy's_wavenumbers_cm-1": "143 188 493 547 774 3621", "structure_Å": "O 2.57 1.76 1.04; H 1.77 2.24 1.34; O 0.28 4.03 1.06; H -0.39 4.48 1.60; O 5.13 9.14 1.06; H 4.45 9.59 1.60; O 7.41 6.87 1.04; H 6.61 7.35 1.34; O 0.09 7.86 1.52; H 0.42 8.68 1.94; O 5.49 2.75 1.52; H 5.81 3.57 1.94"}}, {"copies": 8, "per_nm²": 7.6, "mean_of_all_copies_eV": {"rev-vdW-DF2": -0.51, "r²SCAN+rVV10": -0.61, "optB88-vdW": -0.59, "RPBE": -0.11}, "in_rev-vdW-DF2": {"copies_by_their_bonds": {"O to 1 Ni and 1 Si": 5, "O to 1 Si": 2, "O to 2 Ni": 1}, "bonds_to_the_slab_Å": {"O–Ni": "1.96 to 2.15", "O–Si": "1.70 to 1.78"}, "to_the_nearest_other_copy_Å": "2.80 to 3.29", "mean_bader_charge_e": -0.73, "work_function_eV": 4.34, "largest_move_of_a_slab_atom_Å": 1.1, "the_last_copy_is_bonded": "O to 1 Ni and 1 Si", "the_last_copy's_wavenumbers_cm-1": "163 218 501 734 901 3410", "structure_Å": "O 0.40 8.00 1.40; H 0.66 8.88 1.73; O 5.16 9.09 1.13; H 4.40 9.35 1.68; O 7.55 6.91 1.07; H 6.76 7.42 1.38; O 4.96 2.78 1.51; H 4.37 2.03 1.76; O -0.40 3.42 1.12; H 0.34 3.81 1.65; O 2.54 1.25 1.11; H 1.93 1.91 1.51; O 2.18 4.40 1.58; H 2.55 4.98 2.27; O 8.55 0.62 1.15; H 8.84 1.53 1.42"}}, {"copies": 10, "per_nm²": 9.6, "mean_of_all_copies_eV": {"rev-vdW-DF2": -0.45, "r²SCAN+rVV10": -0.57, "optB88-vdW": -0.52, "RPBE": -0.03}, "in_rev-vdW-DF2": {"copies_by_their_bonds": {"O to 1 Ni and 1 Si": 5, "O to 2 Ni": 3, "O to 1 Si": 2}, "bonds_to_the_slab_Å": {"O–Ni": "1.90 to 2.18", "O–Si": "1.70 to 1.77"}, "to_the_nearest_other_copy_Å": "2.51 to 3.36", "mean_bader_charge_e": -0.69, "work_function_eV": 4.45, "largest_move_of_a_slab_atom_Å": 1.66, "the_last_copy_is_bonded": "O to 1 Ni and 1 Si", "the_last_copy's_wavenumbers_cm-1": "161 264 497 605 875 3539", "structure_Å": "O 2.44 4.68 1.62; H 1.93 3.98 2.08; O 2.66 1.50 1.10; H 1.86 1.07 1.50; O 6.81 10.04 1.74; H 7.09 10.81 2.28; O 6.73 5.87 0.56; H 7.03 5.46 1.40; O 9.46 3.12 0.85; H 9.94 2.31 1.14; O 4.14 8.17 0.85; H 4.80 7.55 1.23; O -0.18 10.26 1.34; H 0.24 9.51 1.82; O 0.86 7.72 1.42; H 1.51 7.13 1.84; O 8.48 7.45 1.40; H 9.47 7.37 1.57; O 5.21 2.80 1.38; H 4.75 2.02 1.77"}}, {"copies": 12, "per_nm²": 11.5, "mean_of_all_copies_eV": {"rev-vdW-DF2": -0.4, "r²SCAN+rVV10": -0.5, "optB88-vdW": -0.47, "RPBE": 0.05}, "in_rev-vdW-DF2": {"copies_by_their_bonds": {"O to 1 Ni and 1 Si": 6, "O to 2 Ni": 3, "O to 1 Si": 3}, "bonds_to_the_slab_Å": {"O–Ni": "1.91 to 2.12", "O–Si": "1.68 to 1.78"}, "to_the_nearest_other_copy_Å": "2.43 to 3.10", "mean_bader_charge_e": -0.7, "work_function_eV": 4.46, "largest_move_of_a_slab_atom_Å": 1.58, "the_last_copy_is_bonded": "O to 1 Si", "the_last_copy's_wavenumbers_cm-1": "169 246 513 703 981 3343", "structure_Å": "O 8.62 7.39 1.29; H 9.61 7.34 1.42; O -0.42 10.43 1.27; H 0.02 10.01 2.03; O 3.73 -0.57 1.63; H 3.33 0.33 1.69; O 0.18 4.83 1.06; H 0.29 4.37 1.92; O 4.51 7.84 0.71; H 5.38 7.55 0.35; O 3.11 4.67 1.46; H 3.77 5.34 1.69; O 2.65 1.82 1.07; H 1.89 2.21 1.54; O 6.82 5.81 0.50; H 7.13 5.40 1.34; O 6.75 9.99 1.70; H 6.25 9.25 2.11; O 9.35 2.62 0.86; H 9.79 1.73 1.07; O 6.20 2.66 1.75; H 6.62 1.89 2.18; O 1.10 7.62 1.13; H 1.77 8.23 1.52"}}, {"copies": 13, "per_nm²": 12.4, "mean_of_all_copies_eV": {"rev-vdW-DF2": -0.34, "r²SCAN+rVV10": -0.44, "optB88-vdW": -0.41, "RPBE": 0.13}, "in_rev-vdW-DF2": {"copies_by_their_bonds": {"O to 1 Ni and 1 Si": 6, "O to 1 Si": 2, "O to 2 Ni": 2, "O to 1 Ni": 2, "O to 2 Ni and 1 Si": 1}, "bonds_to_the_slab_Å": {"O–Ni": "1.88 to 2.17", "O–Si": "1.68 to 1.84"}, "to_the_nearest_other_copy_Å": "2.46 to 2.97", "mean_bader_charge_e": -0.67, "work_function_eV": 4.8, "largest_move_of_a_slab_atom_Å": 1.6, "the_last_copy_is_bonded": "O to 1 Ni and 1 Si", "the_last_copy's_wavenumbers_cm-1": "234 299 537 620 847 3411", "structure_Å": "O 6.73 5.76 0.52; H 7.04 5.33 1.34; O 3.35 5.09 0.87; H 3.88 5.71 1.41; O 3.65 -0.44 1.64; H 3.20 0.44 1.68; O 7.17 -0.24 1.67; H 7.56 0.63 1.96; O 0.86 8.48 0.85; H 1.68 8.83 1.29; O 8.59 7.28 1.30; H 9.51 6.93 1.56; O 0.56 5.93 1.81; H 1.17 6.23 2.51; O 5.50 2.79 1.37; H 5.50 2.02 1.99; O 10.07 0.22 1.42; H 9.55 1.08 1.41; O 2.45 1.93 1.06; H 1.63 2.45 1.31; O 8.27 2.20 1.32; H 8.91 2.88 1.63; O 0.26 3.59 1.10; H 0.37 4.50 1.62; O 4.40 7.87 0.78; H 5.32 7.62 0.55"}}, {"copies": 14, "per_nm²": 13.4, "mean_of_all_copies_eV": {"rev-vdW-DF2": -0.21, "r²SCAN+rVV10": -0.31, "optB88-vdW": -0.28, "RPBE": 0.28}, "in_rev-vdW-DF2": {"copies_by_their_bonds": {"O to 1 Ni and 1 Si": 8, "O to 1 Ni": 2, "O to 1 Si": 2, "O to 2 Ni": 2}, "bonds_to_the_slab_Å": {"O–Ni": "1.95 to 2.15", "O–Si": "1.68 to 1.78"}, "to_the_nearest_other_copy_Å": "2.46 to 2.70", "mean_bader_charge_e": -0.69, "work_function_eV": 4.59, "largest_move_of_a_slab_atom_Å": 0.88, "the_last_copy_is_bonded": "O to 1 Ni and 1 Si", "the_last_copy's_wavenumbers_cm-1": "263 302 477 782 962 3388", "structure_Å": "O 0.27 7.39 0.91; H 0.94 7.69 1.58; O 5.66 2.27 0.92; H 6.32 2.58 1.58; O 2.34 2.44 1.49; H 1.96 3.41 1.75; O 7.19 7.55 1.49; H 6.81 8.52 1.75; O 1.55 10.33 0.71; H 2.48 9.96 0.92; O 6.95 5.22 0.71; H 7.88 4.84 0.92; O 1.40 4.67 1.95; H 1.86 5.21 2.62; O 6.24 9.78 1.95; H 6.71 10.31 2.62; O 3.98 9.48 0.97; H 4.71 9.70 1.64; O 9.38 4.37 0.97; H 10.11 4.59 1.65; O 2.69 7.05 1.22; H 3.47 6.62 1.62; O 8.08 1.94 1.22; H 8.86 1.52 1.62; O 9.07 9.95 1.07; H 10.03 10.01 1.25; O 4.23 4.84 1.07; H 5.20 4.90 1.25"}}], "denser_layers": "With 15 copies PET-MAD's relaxations left no such layer: two copies came within bonding distance (32 starts). DFT didn't try that count. So the last row is where the search ended, and a real layer may saturate before or after it.", "lower_structures": ["In rev-vdW-DF2, with 13 in the cell, a start in which two copies came within bonding distance ended 0.41 eV a cell lower, so that layer is at best metastable."], "whether_the_methods_agree_on_further_copies": {"margin_eV": 0.05, "on_each_member's_sign": {"agree": 2, "disagree": 0, "too_close_to_tell": 1}, "on_each_pair's_order": {"agree": 2, "disagree": 0, "too_close_to_tell": 1}}, "doubts": ["Some of these results are doubtful; see the notes after them."], "notes_on_the_results": {"doubts": ["With 8, 10, 12, 13, 14 in the cell, atoms of the slab move by up to 1.7 Å, which the listed structures don't show. So those energies include a lifting of atoms or a rebuilding of the face, which wasn't searched for itself. They can lie several eV a cell above the lowest, so no further copy's energy is listed between such a row and the next."]}, "run_times": ["a search for a fragment's layers with the learned potential PET-MAD (104 atoms): 4,290 s on 16 vCPUs (AMD EPYC).", "anneals by molecular dynamics, and relaxations with a learned potential, and not DFT, 8 runs (74 to 100 atoms): 78 to 136 s each on one shared H100.", "relaxations with a learned potential, and not DFT, 8 runs (74 to 100 atoms): 1 to 2 s each on one shared H100.", "rev-vdW-DF2 relaxation of a slab in our DFT code, 30 runs (72 to 100 atoms): 23 to 226 s each on 16 vCPUs (AMD EPYC, Intel Xeon).", "rev-vdW-DF2 single point on a slab in our DFT code, with a search for lower electronic states, 10 runs (72 to 100 atoms): 21 to 465 s each on 16 vCPUs (AMD EPYC).", "r²SCAN+rVV10 single point on a slab in our DFT code, with a search for lower electronic states, 9 runs (72 to 100 atoms): 89 to 230 s each on 16 vCPUs (AMD EPYC).", "optB88-vdW single point on a slab in our DFT code, with a search for lower electronic states, 9 runs (72 to 100 atoms): 32 to 78 s each on 16 vCPUs (AMD EPYC).", "RPBE single point on a slab in our DFT code, with a search for lower electronic states, 9 runs (72 to 100 atoms): 26 to 59 s each on 16 vCPUs (AMD EPYC).", "rev-vdW-DF2 force constants of an adsorbate by finite differences in our DFT code, 8 runs (74 to 100 atoms): 183 to 273 s each on 16 vCPUs (AMD EPYC)."]}